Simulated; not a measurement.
{"formula": "Li2NpPuN4", "space_group": "I-4m2", "property": "effective masses", "method": {"name": "r²SCAN without spin–orbit coupling or phonons, as the bare bands' conductivity masses, averaged over each edge's carriers at 300 K", "program": "The DFT code and BoltzTraP2 26.3.1", "known_error": "We have no test on magnets or on f bands, whose masses depend strongly on the functional."}, "notes": ["A carrier's mass is the harmonic mean over directions.", "The distance to the next band is the least at one k-point, among the states within 0.1 eV of the edge.", "The masses are averaged over magnetic domains.", "A density-of-states mass is that of one band with both spins which would hold as many carriers.", "The moments are held in their order, which a real crystal may have lost at 300 K. Another order, even of nearly the same energy, can halve or double a heavy mass.", "In reality an actinide's 5f bands are much changed by spin–orbit coupling and by correlation, which are left out, so the figures for any edge that is made of them are only a rough guide.", "Coordinates of k are in the reciprocal axes of the conventional cell.", "The remaining notes are on the crystal's structure and ground state.", "A partly filled 5f shell has several states in r²SCAN, and a calculation can end in one that is up to 0.1 eV per atom above the lowest, with another gap and another ranking of the magnetic orders.", "The ground state's moments on neptunium and plutonium are the spins alone, without the orbital moments that spin–orbit coupling brings. The real moments on neptunium and plutonium, and their order, may be quite different, or they may vanish.", "r²SCAN puts the filled 5f levels of neptunium and plutonium too high and the empty ones too low, so the real gap may be much wider than r²SCAN's.", "The ground state's two gaps alone don't show whether spin–orbit coupling has inverted the bands.", "With spin–orbit coupling a gap in r²SCAN is usually too narrow, unless the bands are inverted, so it needn't be nearer the real one than the gap without.", "r²SCAN can choose the wrong magnetic order, or give one to a crystal that really has none."], "caution": "Some of these results are doubtful; see the notes after them.", "structure": {"cell": {"a": 4.355, "c": 10.967}, "sites": [["Li", "2a", 0, 0, 0], ["Li", "2c", 0, 0.5, 0.25], ["Np", "2b", 0, 0, 0.5], ["Pu", "2d", 0, 0.5, 0.75], ["N", "4e", 0, 0, 0.3035], ["N", "4f", 0, 0.5, 0.5303]], "relaxed_in": "r²SCAN", "starting_structure": "a calculated one from the Alexandria database"}, "values": {"electron_mass_mₑ": 2.0, "electron_masses_by_direction_mₑ": {"in the ab plane": 7.6, "along c": 0.79}, "electron_density_of_states_mass_mₑ": 3.3, "effective_density_of_conduction_states_at_300_K_per_cm3": 1.5e+20, "conduction_bottom_at": "Γ", "distance_to_the_next_conduction_band_of_its_spin_eV": 0.2, "distance_to_the_conduction_bottom_of_the_other_spin_eV": 0.92, "hole_mass_mₑ": 0.47, "hole_masses_by_direction_mₑ": {"in the ab plane": 0.34, "along c": 1.8}, "hole_density_of_states_mass_mₑ": 0.52, "effective_density_of_valence_states_at_300_K_per_cm3": 9.4e+18, "valence_top_at": "near k = (0.5, 0.5, 0.49)", "distance_to_the_next_valence_band_of_its_spin_eV": 0.47, "distance_to_the_valence_top_of_the_other_spin_eV": 0.81}, "ground_state": {"method": "r²SCAN", "program": "dft", "energy_above_hull_meV_per_atom": 0, "magnetic_order": "ferromagnetic", "kind_of_order_is_decided_in_this_method": false}, "notes_on_the_results": {"notes": ["Spin–orbit coupling, which is left out, takes much of r²SCAN's gap, so the real masses may be far from these, and even several times lighter.", "HSE06 puts the conduction bottom near k = (0.12, 0, 0.04), so the electrons' masses may differ from these.", "The gap of these bands, 0.21 eV, is well under HSE06's, 1.17, so their edges may be other states than the real ones, or have other shapes.", "The remaining notes are on the crystal's structure and ground state.", "The magnetic order is undecided, since an order that lay near or below parallel spins in rougher runs has no final run on this structure.", "The gap depends on the magnetic order: on the k-points of the final runs in r²SCAN, an order with opposed spins at +12.9 meV per Np or Pu atom has a gap about 0.6 eV wider than the given order's.", "A distortion to a lower symmetry strains the crystal by up to 0.2% and shifts atoms by up to 0.01 Å, which is averaged out in the structure that is given."]}, "run_times": {"this_property": ["r²SCAN single point with band energies, 6 runs (8 atoms, 392 k-points, spin-polarised): from 33 s (bands at 320 k-points) to 67 s (bands at 299 k-points) on 16 vCPUs (AMD EPYC), summing to 5.0 min.", "BoltzTraP2, band interpolation and Boltzmann transport (8 atoms, 4 bands, 660 irreducible k-points): 10 s on 4 vCPUs (Intel Xeon).", "Together these used 81 vCPU-minutes."]}}